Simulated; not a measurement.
{"formula": "SrSn(AsO4)2", "space_group": "P-3", "property": "orbital make-up of the electronic states", "method": {"name": "r²SCAN, with Löwdin's projections of the states", "program": "our DFT code", "known_error": "In our tests on 61 crystals, our DFT code and VASP agreed within 0.05 eV on a centre and 1 point on a share nine times in ten, but another choice of orbitals often changes a share by 10 to 60% of itself, and typically moves a centre by 0.1 eV, or by 0.3 for an early metal's d and 0.7 for a metal's p."}, "notes": ["Our DFT code projects the states on free atoms' orbitals, made orthogonal by Löwdin's method, and our own script averages over energy, so counts and shares are approximate.", "A shell's centre is the mean energy of the middle 80% of its filled states, over all its element's atoms, and its marks are the means around their 10% and 90% points. Its count includes its share of the bonds, so a formally empty shell has one too.", "What a shell has below the lowest energy that is counted, as in the 2s bands of N, O and F, is left out, so its count can be short.", "Energies are from the valence-band top, and states are counted down to −12 eV, or −17 for Sn 5s and As 4s. A shell may have gaps between its marks, so its centre is a mean and needn't be a level. Weight in a distant band can pull a mark far out, and the centre too.", "The shares of the highest filled and the lowest empty state are means over any states that are degenerate with them. Those within 0.3 eV can differ, since a flatter band nearby can outweigh that state.", "The rest of the states lies in shells that aren't named, such as most elements' outer s, or in no orbital, as between the atoms. At the lowest empty state it is so large that the named shells are a poor description. Most metals' empty p shells aren't projected on, so their neighbours' counts and shares take in part of that weight.", "The empty d shell of Sr is projected on for the shares, and not for the counts.", "The d shell of Sr is wide enough to take in part of the neighbours' states, so its weight in the filled states can be too high.", "These states are calculated without spin–orbit coupling, which would split Sn 5p.", "The remaining notes are on the crystal's structure and ground state.", "The gap in r²SCAN is typically 20 to 30% too narrow, by our tests."], "values": {"filled_shells": {"Sn 5s": {"electrons_per_atom": 0.6, "centre_eV": -7.5, "lower_mark_eV": -9.6, "upper_mark_eV": -3.2}, "Sn 5p": {"electrons_per_atom": 0.9, "centre_eV": -5.03, "lower_mark_eV": -8.3, "upper_mark_eV": -2.2}, "As 4s": {"electrons_per_atom": 0.5, "centre_eV": -8.44, "lower_mark_eV": -9.5, "upper_mark_eV": -5.6}, "As 4p": {"electrons_per_atom": 1.2, "centre_eV": -4.57, "lower_mark_eV": -6.5, "upper_mark_eV": -2.3}, "O 2p": {"electrons_per_atom": 5.0, "centre_eV": -2.33, "lower_mark_eV": -6.1, "upper_mark_eV": -0.5}}, "shares_within_0.3_eV_of_the_valence_band_top_percent": {"O 2p": 95, "Sr 4d": 1, "As 4p": 1, "the rest": 2}, "shares_within_0.3_eV_of_the_conduction_band_bottom_percent": {"O 2p": 24, "Sn 5s": 21, "As 4s": 15, "As 4p": 1, "the rest": 38}, "shares_of_the_highest_filled_state_percent": {"O 2p": 97, "As 4p": 1, "the rest": 2}, "shares_of_the_lowest_empty_state_percent": {"O 2p": 22, "Sn 5s": 20, "As 4s": 15, "the rest": 42}}, "structure": {"cell": {"a": 5.056, "c": 7.493}, "sites": [["Sr", "1a", 0, 0, 0], ["Sn", "1b", 0, 0, 0.5], ["As", "2d", "1/3", "2/3", 0.2568], ["O", "2d", "1/3", "2/3", 0.0361], ["O", "6g", 0.0376, 0.3284, 0.3271]], "relaxed_in": "r²SCAN", "starting_structure": "a calculated one from the Alexandria database"}, "ground_state": {"method": "r²SCAN", "program": "our DFT code", "energy_above_hull_meV_per_atom": 56, "magnetic_order": "none"}, "run_times": {"this_property": ["Our DFT code, r²SCAN single point with density of states, 2 runs (12 atoms, 144 k-points, 1,352-point k-mesh for the density of states): 14 s each on 16 vCPUs (AMD EPYC).", "Of these, the runs added for the analysis of the shells (methods run: r²SCAN) used 3.7 vCPU-minutes.", "Of these, the runs added for the analysis of the band edges (methods run: r²SCAN) used 3.7 vCPU-minutes.", "A calculation may also rest on runs that weren't added for it."]}}